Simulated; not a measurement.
{"formula": "NH4CuWSe4", "space_group": "P1", "property": "band gap", "method": {"name": "HSE06, without phonons or spin–orbit coupling, but for the values that name the coupling", "program": "dft", "known_error": "In our tests on nine compounds of Cu with an early transition metal, HSE06 was usually too wide, by 0.3 eV on average, and in two such oxides of Ag it was within 0.25."}, "notes": ["The change that spin–orbit coupling makes to the gap is from HSE06 made self-consistent with it.", "Coordinates of k are in the reciprocal axes of the conventional cell."], "structure": {"cell": {"a": 5.543, "b": 6.445, "c": 6.51, "alpha": 81.28, "beta": 64.89, "gamma": 64.72}, "sites": [["N", "1a", 0, 0, 0], ["H", "1a", 0.0264, 0.8452, 0.079], ["H", "1a", 0.0703, 0.0914, 0.061], ["H", "1a", 0.1193, 0.9682, 0.8269], ["H", "1a", 0.7841, 0.0942, 0.0322], ["Cu", "1a", 0.2478, 0.5054, 0.5001], ["W", "1a", 0.7472, 0.5057, 0.5009], ["Se", "1a", 0.1913, 0.4157, 0.18], ["Se", "1a", 0.3886, 0.8238, 0.4212], ["Se", "1a", 0.6247, 0.19, 0.5822], ["Se", "1a", 0.7836, 0.5964, 0.817]], "relaxed_in": "r²SCAN+rVV10", "starting_structure": "a calculated one from the Open Quantum Materials Database"}, "values": {"band_gap_eV": 1.74, "gap_type": "indirect", "valence_top_at": "zone-boundary point k = (0.5, 0.5, 0)", "conduction_bottom_at": "zone-boundary point k = (0, 0.5, −0.5)", "least_direct_gap_eV": 2.21, "least_direct_gap_at": "zone-boundary point k = (0.5, 0.5, 0)", "band_gap_with_spin_orbit_eV": 1.72, "least_direct_gap_with_spin_orbit_eV": 2.18}, "ground_state": {"method": "r²SCAN+rVV10", "program": "dft", "energy_above_hull_meV_per_atom": 0, "band_gap_eV": 1.2, "band_gap_with_spin_orbit_eV": 1.17, "magnetic_order": "none"}, "run_times": {"this_property": ["HSE06 single point with band energies, 2 runs (11 atoms): 14 s (3×3×3 k-mesh, bands at 3 k-points) and 28 s (80 k-points, bands at 4 k-points) on 16 vCPUs (AMD EPYC).", "HSE06+SOC single point with band energies (11 atoms, 3×3×3 k-mesh, bands at 3 k-points): 1.7 min on 16 vCPUs (AMD EPYC).", "Together these used 38 vCPU-minutes."]}}